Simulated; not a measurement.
{"formula": "GaGeAsSe", "space_group": "P3m1", "property": "large polarons", "method": {"name": "r²SCAN+rVV10, by Fröhlich's model and Feynman's solution of it, from the band masses, the Born charges and the vibrations at Γ, with the response to a field in r²SCAN", "program": "dft", "known_error": "In our tests on six simple semiconductors and halides, the electrons' coupling lay within 20% of the value that follows from measurements in five (listed by Devreese, arXiv:cond-mat/0004497) and was half of it in CuCl (whose measured phonon we took from memory), and holes, edges of d or f bands and compounds of Pb, Bi or Po weren't tested."}, "notes": ["Spin–orbit coupling is left out. Where an edge is made of the levels of As or Se, other than s levels, it can change that carrier's mass severalfold, and the other values change with the mass.", "Masses are in electron masses, at the polar phonons' energy from each band edge, and α is the Fröhlich coupling. The model leaves out short-range forces, which can trap a carrier whatever its α."], "caution": "Some of these results are doubtful; see the notes after them.", "structure": {"cell": {"a": 3.777, "c": 7.911}, "sites": [["Ga", "1a", 0, 0, 0], ["Ge", "1a", 0, 0, 0.3064], ["As", "1b", "1/3", "2/3", 0.4479], ["Se", "1c", "2/3", "1/3", 0.857]], "relaxed_in": "r²SCAN+rVV10", "starting_structure": "a calculated one from the Alexandria database"}, "values": {"electron_frohlich_coupling": null, "electron_polaron_binding_meV": null, "electron_polaron_mass_m_e": null, "hole_frohlich_coupling": 0.254, "hole_polaron_binding_meV": 7.6, "hole_polaron_mass_m_e": 0.29, "mean_longitudinal_polar_phonon_meV": 30}, "ground_state": {"method": "r²SCAN+rVV10", "program": "dft", "energy_above_hull_meV_per_atom": 29, "magnetic_order": "none"}, "notes_on_the_results": {"notes": ["ε∞ is 9.14 and ε₀ is 10.6, and 1/ε∞ − 1/ε₀, as a mean over directions, is 0.0144. The longitudinal polar modes that screen most lie between 27 and 33 meV.", "Electrons, at M: the conductivity mass is 0.25, and α uses ⟨√m⟩² = 0.30. Summed over the polar modes, α is 0.17, and with a mean phonon of 30 meV the length √(ħ/2mω) is 20.8 Å. The polaron is bound by 5.0 meV, and its mass is 0.26. With the band's anisotropy, the coupling adds to the polaron's mass, to first order, as α = 0.21 would in a round band. By direction and band, the masses run from about 0.13 to 1.4 or more, so one mass stands for them only roughly. None of these numbers for the electrons counts as a value, since in r²SCAN+rVV10 another valley at A, or a flat stretch of the band, lies within 0.05 eV of their edge, and the model leaves that out.", "Holes, at A: the conductivity mass is 0.27, and α uses ⟨√m⟩² = 0.57. Summed over the polar modes, α is 0.25, and with a mean phonon of 30 meV the length √(ħ/2mω) is 15.0 Å. The polaron is bound by 7.6 meV, and its mass is 0.29. With the band's anisotropy, the coupling adds to the polaron's mass, to first order, as α = 0.42 would in a round band. By direction and band, the masses run from about 0.084 to 2.1 or more, so one mass stands for them only roughly.", "Each band within 0.12 eV of an edge is calculated out to 0.4 Å⁻¹ from it, and interpolated smoothly between the calculated directions. The conductivity mass is from the carriers' mean squared speed in those bands, by Boltzmann's weights. Their kT is set to two fifths of the phonons' energy, so that a parabolic band's current would be carried at that energy.", "For the coupling and the range of masses, a band is taken as a parabola in each direction, which understates α and the polaron's mass where it flattens further out. Where it doesn't reach the phonons' energy, the parabola is fitted where it comes nearest to that, and is rough. In the coupling, a split-off band counts by its Boltzmann factor at 300 K, or is left out if it's over 0.04 eV away and flat in some direction. A polaron's mass is the conductivity mass times the factor that Feynman's whole solution gives for the ellipsoid that best fits its band.", "With so narrow a calculated gap, ε∞ and a light band's mass can be far off, and the polarons' values with them.", "The remaining notes are on the crystal's structure and ground state.", "At its size, the gap in r²SCAN+rVV10 is typically 20 to 40% too narrow, by our tests, and can be under half the real one."]}, "run_times": {"this_property": ["r²SCAN+rVV10 finite-difference Γ-point phonons with their ground state (4 atoms, 243 k-points): 14 s on 16 vCPUs (AMD EPYC).", "r²SCAN DFPT permittivity and Born charges with their ground state (4 atoms, 243 k-points, 576-point k-mesh for the density and further k-points of its own for the field's response): 51 s on 4 vCPUs (AMD EPYC).", "r²SCAN+rVV10 single point with band energies, 5 runs (4 atoms, 243 k-points): from 5 s (bands at 27 k-points) to 13 s (bands at 98 k-points) on 4 vCPUs (AMD EPYC), summing to 42 s.", "Together these used 9.9 vCPU-minutes."]}}